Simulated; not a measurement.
{"formula": "CsIn3Br8", "space_group": "P-3m1", "property": "band gap", "method": {"name": "HSE06, without phonons or spin–orbit coupling, but for the values that name the coupling", "program": "dft", "known_error": "In our tests on 31 oxides and halides of Zn, Cd, Ga, In, Ge, Sn or Sb, HSE06's gap was nearly always narrower than the measured one, by 0.55 eV on average."}, "values": {"band_gap_eV": 2.69, "gap_type": "indirect", "valence_top_at": "K", "conduction_bottom_at": "A", "least_direct_gap_eV": 3.01, "least_direct_gap_at": "A", "band_gap_with_spin_orbit_eV": 2.67}, "structure": {"cell": {"a": 7.894, "c": 10.451}, "sites": [["Cs", "1a", 0, 0, 0], ["In", "1b", 0, 0, 0.5], ["In", "2d", "1/3", "2/3", 0.1897], ["Br", "2d", "1/3", "2/3", 0.9504], ["Br", "6i", 0.1613, 0.8387, 0.2781]], "relaxed_in": "r²SCAN+rVV10", "starting_structure": "a calculated one from the Alexandria database"}, "ground_state": {"method": "r²SCAN+rVV10", "program": "dft", "energy_above_hull_meV_per_atom": 106, "band_gap_eV": 2.24, "magnetic_order": "none"}, "notes_on_the_results": {"notes": ["The gap with spin–orbit coupling is HSE06's, less the 0.02 eV that the coupling takes from the gap in r²SCAN on this structure."]}, "run_times": {"this_property": ["HSE06 single point with band energies (12 atoms, 18 k-points, bands at 2 k-points): 32 s on 16 vCPUs (Intel Xeon).", "r²SCAN single point, 2 runs (12 atoms): 11 s (18 k-points) and 19 s (100 k-points) on 4 vCPUs (Intel Xeon).", "r²SCAN single point with band energies, 2 runs (12 atoms, 18 k-points): 14 s (bands at 8 k-points) and 19 s (bands at 30 k-points) on 4 vCPUs (Intel Xeon).", "r²SCAN+SOC single point with band energies (12 atoms, 18 k-points, with a search for the band edges over many further k-points): 11 s on 16 vCPUs (Intel Xeon).", "Together these used 16 vCPU-minutes.", "Of these, the runs added for a study of the band edges with spin–orbit coupling (methods run: r²SCAN, r²SCAN+SOC) used 7.1 vCPU-minutes.", "A calculation may also rest on runs that weren't added for it."]}}